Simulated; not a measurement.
{"formula": "Hf3Zn11", "space_group": "Immm", "property": "orbital make-up of the electronic states", "method": {"name": "r²SCAN, with Löwdin's projections of the states", "program": "our DFT code", "known_error": "In our tests on 61 crystals, our DFT code and VASP agreed within 0.05 eV on a centre and 1 point on a share nine times in ten, but another choice of orbitals often changes a share by 10 to 60% of itself, and typically moves a centre by 0.1 eV, or by 0.3 for an early metal's d and 0.7 for a metal's p."}, "notes": ["Our DFT code projects the states on free atoms' orbitals, made orthogonal by Löwdin's method, and our own script averages over energy, so counts and shares are approximate.", "A shell's centre is the mean energy of the middle 80% of its filled states, over all its element's atoms, and its marks are the means around their 10% and 90% points. Its count includes its share of the bonds, so a formally empty shell has one too.", "In our tests against measurement (in arXiv:1505.05245 and arXiv:2007.11150), r²SCAN put the d states of Zn and Cd 1.6 to 3.2 eV too high.", "Energies are from the Fermi level, and states are counted down to −17 eV. A shell may have gaps between its marks, so its centre is a mean and needn't be a level. Weight in a distant band can pull a mark far out, and the centre too.", "Densities of states are of both spins, and are converged to about 5%, except beside narrow peaks and in dips. Those at the Fermi level are averaged over about 0.1 eV, so beside a steep edge they take in its tail.", "The rest of the states lies in shells that aren't named, such as most elements' outer s, or in no orbital, as between the atoms. Most metals' empty p shells aren't projected on, so their neighbours' counts and shares take in part of that weight.", "These states are calculated without spin–orbit coupling, which would split Hf 5d."], "structure": {"cell": {"a": 4.064, "b": 9.088, "c": 11.744}, "sites": [["Hf", "2a", 0, 0, 0], ["Hf", "4i", 0, 0, 0.2915], ["Zn", "2d", 0.5, 0, 0.5], ["Zn", "4h", 0, 0.177, 0.5], ["Zn", "8l", 0, 0.2813, 0.143], ["Zn", "8l", 0, 0.368, 0.3491]], "relaxed_in": "r²SCAN", "starting_structure": "a calculated one from the Alexandria database"}, "values": {"filled_shells": {"Hf 5d": {"electrons_per_atom": 3.8, "centre_eV": -2.1, "lower_mark_eV": -6.5, "upper_mark_eV": -0.4}, "Zn 3d": {"electrons_per_atom": 9.9, "centre_eV": -7.6, "lower_mark_eV": -8.3, "upper_mark_eV": -6.9}}, "states_at_the_fermi_level_per_eV_per_atom": 0.41, "mean_states_per_eV_per_atom_in_ranges_from_the_fermi_level": {"−1.5 to 0 eV": 0.48, "−0.3 to 0 eV": 0.35, "0 to 0.3 eV": 0.44, "0 to 1.5 eV": 0.31}, "shares_at_the_fermi_level_percent": {"Hf 5d": 64, "Zn 3d": 3, "the rest": 33}, "states_at_the_fermi_level_per_eV_per_atom_of_its_element": {"Hf 5d": 1.22, "Zn 3d": 0.014}}, "ground_state": {"method": "r²SCAN", "program": "our DFT code", "energy_above_hull_meV_per_atom": 14, "magnetic_order": "none"}, "notes_on_the_results": {"notes": ["Within 1.5 eV of the Fermi level the density of states, per eV and atom and averaged over about 0.1 eV, is highest (0.58) at −0.85 eV. It stays above half of that from −2.63 to +0.53 eV, which reaches beyond those 1.5 eV. Within 1.5 eV of the Fermi level it is lowest (0.22) at +0.65 eV."]}, "run_times": {"this_property": ["Our DFT code, r²SCAN single point with density of states (14 atoms, 10×10×10 k-mesh, 18×18×18 k-mesh for the density of states): 2.2 min on 16 vCPUs (AMD EPYC)."]}}